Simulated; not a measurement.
{"formula": "Sc4Pd7Ga6", "space_group": "Im-3m", "property": "relaxed structure and formation energy", "method": {"name": "r²SCAN", "program": "dft", "known_error": "On alloys and other crystals with few anions or none in our tests, it missed measured formation enthalpies by 0.05 eV per atom and volumes by 1.5% on average. Its competing phases and elements may have used any of our builds. Put on one zero, their energies agreed within 0.13 meV per atom in nine of ten, but about one magnetic run in fifty ended in another state."}, "notes": ["A learned potential took the relaxation's first steps, and DFT finished it. No distortion of lower symmetry was looked for, except any that an order of spins or orbitals brings, so the crystal may be unstable against one.", "The hull is built from a list of measured and predicted phases of these elements, in the same method. Most of those were relaxed by a learned potential and then loosely by DFT, which in a few left the potential's cell as it was.", "In our tests the cohesive energies of 22 transition metals missed by 0.4 eV per atom on average, and a compound carries its elements' errors in proportion.", "The states at the Fermi level are averaged over about 0.1 eV.", "A label such as Pd1 counts that element's sites, in the structure's order.", "The formation energy is relative to hcp Sc (ferromagnetic in r²SCAN, unlike the real metal; the moments lower that metal by about 40 meV per Sc atom), fcc Pd (ferromagnetic in r²SCAN, unlike the real metal; the moments lower that metal by about 10 meV per Pd atom) and α-Ga.", "Our list of phases has no other structure of this formula, so none was compared."], "values": {"formation_energy_eV_per_atom": -0.845, "energy_above_hull_meV_per_atom": 0, "cohesive_energy_eV_per_atom": 4.48, "band_gap_eV": 0.0, "states_at_fermi_level_per_eV_per_atom": 0.44, "unenhanced_sommerfeld_coefficient_mJ_per_K2_per_mol_of_atoms": 1.03, "density_g_per_cm3": 7.96, "volume_Å3_per_atom": 16.49, "magnetic_order": "none", "dimensions_of_bonding": 3, "is_polar": false, "nearest_neighbours_Å": {"Pd–Ga": 2.57, "Sc–Pd": 2.92}, "neighbours": {"Sc": "6 Pd at 2.92 Å and 6 Ga at 2.96 Å [distorted cuboctahedron]", "Pd1": "6 Ga at 2.58 Å [octahedron]", "Pd2": "4 Ga at 2.57 Å, 4 Pd at 2.92 Å and 4 Sc at 2.92 Å [cuboctahedron]", "Ga": "5 Pd (4 at 2.57 and 1 at 2.58 Å) and 4 Sc at 2.96 Å"}, "shortest_distances_of_other_pairs_Å": {"Ga–Ga": 3.08}, "lowest_mixture_of_other_formulas": [{"formula": "ScPd3Ga2", "space_group": "P6_3/mmc", "share_of_atoms": 0.529, "formation_energy_eV_per_atom": -0.824, "structure_is_by_analogy": true}, {"formula": "ScPdGa", "space_group": "Pnma", "share_of_atoms": 0.353, "formation_energy_eV_per_atom": -0.892, "structure_is_from": "the Materials Project"}, {"formula": "ScPdGa2", "space_group": "Cmcm", "share_of_atoms": 0.118, "formation_energy_eV_per_atom": -0.793, "structure_is_by_analogy": true}], "energy_above_that_mixture_meV_per_atom": -1}, "structure": {"cell": {"a": 8.245}, "sites": [["Sc", "8c", 0.25, 0.25, 0.25], ["Pd", "2a", 0, 0, 0], ["Pd", "12d", 0.25, 0, 0.5], ["Ga", "12e", 0.313, 0, 0]], "relaxed_in": "r²SCAN", "before_relaxation": {"source": "a calculated one from the Alexandria database", "space_group": "Im-3m", "cell": {"a": 8.309}, "sites": [["Sc", "8c", 0.25, 0.25, 0.25], ["Pd", "2a", 0, 0, 0], ["Pd", "12d", 0.25, 0, 0.5], ["Ga", "12e", 0.3117, 0, 0]]}}, "notes_on_the_results": {"notes": ["The relaxed crystal is itself among the listed phases, one from Alexandria.", "No lower state came from starting with parallel or opposed spins."]}, "run_times": {"relaxation_and_ground_state": ["The learned potential PET-MAD, first guess at the structure, which DFT may not use (17 atoms): 11 s on 4 vCPUs (Intel Xeon).", "r²SCAN single point, 7 runs (17 atoms): from 8 s (5×5×5 k-mesh, light settings) to 18 s (7×7×7 k-mesh) on 4 vCPUs (AMD EPYC), summing to 88 s.", "r²SCAN single point, 3 runs (spin-polarised, light settings): from 11 s (17 atoms, 5×5×5 k-mesh) to 17 s (34 atoms, 54 k-points) on 16 vCPUs (AMD EPYC), summing to 39 s.", "r²SCAN relaxation (17 atoms, 6×6×6 k-mesh, 3 steps): 10 s on 16 vCPUs (AMD EPYC).", "r²SCAN single point with band energies (17 atoms, 6×6×6 k-mesh, bands at 47 k-points): 10 s on 16 vCPUs (AMD EPYC).", "Together these used 22 vCPU-minutes."]}}